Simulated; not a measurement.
{"film": "amorphous In–Sn oxide (In:Sn = 9:1)", "defect": "one added H", "series": "Added H atoms in amorphous In–Sn oxide (In:Sn = 9:1), from site to site", "method": "Plane-wave PAW DFT in our DFT code, at the one k-point (¼, ¼, ¼) and at the film's own fixed lattice. r²SCAN found the structures, with the middle of a smooth cutoff at 330 eV in the searches and then at 540 eV. HSE06, DD-PBE0 and HISS are single points at those structures, at 510 eV. DD-PBE0 has 1/ε∞ = 0.242 of exact exchange, by the film's calculated ε∞, and HISS is a double range-separated hybrid. An even number of electrons was relaxed without spin, and then tested for a lower magnetic state in r²SCAN, but in the hybrids only at saddles with a narrow gap. \"HSE06, relaxed\" is no single point, but has each structure converged again in HSE06. At each charge DFT relaxed starting structures about the site, and for a full shell that stayed there a learned potential proposed more. The lowest form at the site was taken, which needn't be the lowest in the cell. Where hops were searched, it then settled, step by step, into any lower minimum that it reaches with its electrons kept, either over less than 0.2 eV or, if that minimum is no hop away, by a way no higher than its lowest hop. Values are for the settled form unless they say otherwise. H was searched throughout one sphere, of radius 3.5 Å about an O, so its forms lie at different places. At +1 it's a hydroxyl. At −1 it was searched as H⁻ on metal, and separately as a hydroxyl beside two electrons that metals trap within 4.2 Å of the H, and a level takes the lower of those in each method unless it says otherwise. That second search mostly began by drawing two metals together as the O between them made way, or by making room for a lone pair on any Sn, Sb or Ge. It had no learned potential, hops or settling, so how fast its form arises is unknown, and charge 0 wasn't started from it. A hop moves an O or H by over 1.5 Å to another site, or changes what an H is bonded to. It keeps any trapped electrons at every minimum and saddle on its way, and in r²SCAN has a barrier back of at least 0.15 eV. Its barrier is r²SCAN's highest saddle over the start, with no zero-point energy or correction for images. Where it has several, those within 0.1 eV of that one were tested too, and some lower ones, as where its prefactor is large. Its rate adds the waiting time over any of them that lengthens the wait by a quarter or more in some method. An untested one may still be the slowest. A rate is along that one way, and counts no time in any minimum but the start. A hop's end may fall further. A single hop may be undone, so these aren't the activation energies of diffusion. Climbing-image nudged elastic bands (NEBs) ran towards the likeliest neighbouring minima. A saddle was sought at each hump, and any that converged was relaxed down both sides, until saddles, or NEBs with no hump, joined the two ends, or a few rounds had run. The lowest hops found are given, with each sort of end in turn. Rates are from harmonic transition-state theory with quantum modes and no thermal expansion, times Skodje and Truhlar's tunnelling factor for a parabolic barrier. A prefactor is one saddle's rate divided by exp(−barrier/kT), so it includes the zero-point energy, which the barrier leaves out. Every method's rate has r²SCAN's prefactor, in which any other mode within 15 cm⁻¹ of zero counts as 15. The modes are the whole cell's, at the lower cutoff. Structures and charges are r²SCAN's. A metal counts as bonded to O and to H within 2.65 and 2.45 Å for In and 2.6 and 2.35 Å for Sn. A bond to O is broken or made if it passes that by 0.15 Å on both sides. Coordinates are in Å from the O, the vacant site, the H or the middle of two H.", "film's_making": "The film is modelled by 6 cubic and periodic cells of 153 atoms, with no surface and no hydrogen of their own. They're fully oxidised (In at +3, Sn at +4), so no cation dopes them, and they have no carriers. A learned potential cooled each from a melt, at 30 K/ps from 1,900 to 700 K, at no pressure. Its cations began mixed at random, and cells so small can't show whether they would separate. 6 more of this film's cells were dropped for beginning to crystallise. r²SCAN relaxed the cells to zero pressure, though a cube keeps a shear stress, mostly of 1 to 2 GPa, and aged them: it put a vacancy (neutral, and +2) or a proton at each O, or a hydride beside each metal atom, relaxed, undid that and relaxed again, and kept forms that were over 0.04 eV lower with no O–O or metal–metal bond. A wider search can still find lower ones. A sputtered or ALD film isn't made so, and its structure may differ.", "known_errors": "A random sample of defects was repeated, across some tens of amorphous oxides of In or Sn with various other cations. At the same structures, 55 r²SCAN barriers differed in VASP by 0.04 eV (root mean square; 5% of their mean). Against the RPA at the same structures, 227 barriers differed by 14% of their mean in r²SCAN, 8% in HSE06, 7% in DD-PBE0 and 18% in HISS (root mean squares). On average r²SCAN's were 7% lower, and HISS's 7% higher. The following tests are of the same methods in amorphous In–Ga–Zn oxides, and not in this film. At 34 sites r²SCAN's search was repeated with twice the effort and another seed. Of their 50 lowest barriers, 37 stayed within 0.05 eV. The rest moved by a median of 24%, and three several-fold, mostly as the defect began in another form. At the full cutoff and with opposite finite differences, 12 hops' r²SCAN prefactors moved by 0.08 of a decade (root mean square; 20%), but the harmonic approximation itself wasn't tested. Converged again in cells eight times as large, in r²SCAN at the lower cutoff, 61 barriers moved by 0.10 eV (root mean square; 12% of their mean), and most where the defect rearranges the film widely. Nine more had saddles whose filled level lay over r²SCAN's conduction edge or within 0.3 eV of it, and at least four of those ionised. Even with their electrons kept at the defect, the nine fell by 25% on average (17% in HSE06 at those structures), and two by over 75%. ", "lab_check": "Nothing that this method gives for defects in this film has been checked against measurements. Against six measured amorphous oxides with Sn or Mg, HSE06's gaps were on average 31% too narrow, and HISS's and DD-PBE0's 12 and 15% off (root mean squares). What follows is of the same method in oxides of In, Ga and Zn alone. We found no measurement of single hops in a film, or of H⁻'s, so only H⁺'s long-range diffusion was tested. For H⁺ in crystalline In₂O₃, HSE06's diffusivity at 450 °C was 6 times the measured one, within our bar of 30 times, but its activation energy was 44% (0.21 eV) too high, which misses our bar of 25%. In amorphous InGaZnO₄, HSE06's diffusivity (a geometric mean of eight cells) was off from four measured ones by a factor of 12 (from the logarithms' root mean square), within the bar of 30, being about 12 times too low at 100 °C and 19 times too high at 400. Its activation energy was 54% (0.44 eV) over the slope through those four, which misses the bar of 25%, and the other methods' were 46 to 68% over. The search was widened after the first comparison, in which HSE06 had a factor of 14 and 61%. The four are from one study, by way of a later paper's figure, of films rich in H whose ratio we took to be 1:1:1, and don't lie on one line: deuterium's slope up to 200 °C is 0.89 eV, and H's from 300 °C is 1.29. In crystalline ZnO, where we set no bar as measured slopes disagree, HSE06's diffusivity at 300 °C was about 85 times two measured ones, which traps may lower. Models of films' anneals and transistors' drift that were built on like calculations have missed their tests against measurements.", "cell": {"atoms": "In54 Sn6 O93", "side_Å": 12.59, "film's_density_g/cm³": 6.94}, "site": "cell 2, site 109, an O that was chosen at random, apart from its cell's others", "charges": [{"charge": "+1", "start": {"hydrogen_is": "a hydroxyl", "hydrogen": [{"nearest_O_Å": 1.031, "next_O_Å": 1.49, "between_those_O_Å": 2.52, "nearest_O's_metals": "Sn at 2.10 Å (6 O), In at 2.15 Å (5 O), In at 2.52 Å (6 O)", "Bader_charge_e": 0.63}]}, "search": "29 relaxations at neighbouring places, 51 NEBs and 62 saddles", "hops": [{"hop": "the proton moves to another O", "saddles_on_the_way": 1, "H_moves_Å": [1.73], "film's_change": {"furthest_move": "O by 0.61 Å", "move_over_0.5_Å": "2 O and 1 In", "bonds_broken": "2 In–O", "bonds_made": "3 In–O"}, "saddle": {"its_unstable_mode_moves_most": "H", "hydrogen": [{"nearest_O_Å": 0.985, "next_O_Å": 1.9, "between_those_O_Å": 2.61, "nearest_O's_metals": "In at 2.10 Å (5 O), In at 2.14 Å (6 O), In at 2.26 Å (6 O)", "Bader_charge_e": 0.64}], "atoms_within_3.5_Å_of_the_moving_H_xyz": "H 0.00 0.00 0.00; O 0.25 0.83 0.47; O -1.75 -0.66 -0.30; O 1.12 -1.27 -1.02; In -1.16 2.18 -0.28; Sn -0.72 -2.03 -1.46; In 2.16 1.61 -0.09; In 0.54 0.28 2.65; O -0.58 -0.52 -2.93; In 2.47 -1.99 0.38; O -1.21 -0.91 2.84; O 1.70 -1.50 2.31; In -2.27 -2.05 1.29; O -1.04 -3.28 0.07", "imaginary_wavenumber_cm⁻¹": 254}, "end": {"hydrogen_is": "a hydroxyl", "hydrogen": [{"nearest_O_Å": 1.005, "next_O_Å": 1.56, "between_those_O_Å": 2.56, "nearest_O's_metals": "Sn at 2.16 Å (6 O), In at 2.21 Å (6 O), In at 2.46 Å (6 O)", "Bader_charge_e": 0.62}]}, "end_over_the_start_eV": {"r²SCAN": -0.12, "HSE06": -0.04, "DD-PBE0": -0.05, "HISS": 0.01, "HSE06, relaxed": -0.04}, "barrier_eV": {"r²SCAN": 0.25, "HSE06": 0.38, "DD-PBE0": 0.37, "HISS": 0.47, "HSE06, relaxed": 0.37}, "barrier's_range_across_methods": {"eV": 0.23, "percent_of_their_mean": 62}, "repeats": [{"method": "Exact exchange with RPA correlation in our DFT code, on r²SCAN's orbitals, with a screening cutoff of 200 eV and at the same k-point and structures. The program warns of so coarse a mesh, but in one InGaZnO₄ cell a 2×2×2 one moved a level and two barriers by under 0.01 eV (about 1% of a barrier).", "barrier_eV": 0.33}], "zero-point_change_eV": -0.06, "rates": {"100 °C": {"prefactor_THz": 130.0, "log10_of_the_rate_per_second": {"r²SCAN": 10.8, "HSE06": 9.1, "DD-PBE0": 9.2, "HISS": 7.7, "HSE06, relaxed": 9.2}, "range_in_decades": 3.0, "H's_rate_over_D's": 1.1}, "250 °C": {"prefactor_THz": 120.0, "log10_of_the_rate_per_second": {"r²SCAN": 11.7, "HSE06": 10.5, "DD-PBE0": 10.6, "HISS": 9.5, "HSE06, relaxed": 10.6}, "range_in_decades": 2.2, "H's_rate_over_D's": 1.1}, "400 °C": {"prefactor_THz": 130.0, "log10_of_the_rate_per_second": {"r²SCAN": 12.2, "HSE06": 11.3, "DD-PBE0": 11.4, "HISS": 10.6, "HSE06, relaxed": 11.4}, "range_in_decades": 1.7, "H's_rate_over_D's": 1.1}}}, {"hop": "the proton moves to another O", "saddles_on_the_way": 2, "at_the_highest": "H turns on its O", "H_moves_Å": [3.07], "film's_change": {"furthest_move": "In by 0.54 Å", "move_over_0.5_Å": "1 In", "bonds_broken": "1 In–O"}, "saddle": {"its_unstable_mode_moves_most": "H", "hydrogen": [{"nearest_O_Å": 0.963, "next_O_Å": 2.14, "between_those_O_Å": 2.93, "nearest_O's_metals": "In at 2.10 Å (5 O), Sn at 2.12 Å (6 O)", "Bader_charge_e": 0.56}], "atoms_within_3.5_Å_of_the_moving_H_xyz": "H 0.00 0.00 0.00; O -0.66 -0.41 0.57; O 1.37 -0.63 -1.52; O 1.77 1.09 1.09; In -0.30 0.39 -2.33; In 0.64 -1.33 1.93; O 0.67 2.02 -1.21; Sn -2.54 -0.96 -0.24; Sn 2.45 1.01 -0.86; In 0.27 2.64 1.02; O -2.27 0.40 -1.75; O -1.53 2.05 1.69; O -1.57 -2.51 -1.35; O 0.24 -3.24 1.01", "imaginary_wavenumber_cm⁻¹": 466}, "end": {"hydrogen_is": "a hydroxyl", "hydrogen": [{"nearest_O_Å": 0.988, "next_O_Å": 1.79, "between_those_O_Å": 2.78, "nearest_O's_metals": "In at 2.21 Å (6 O), In at 2.26 Å (5 O), In at 2.57 Å (6 O)", "Bader_charge_e": 0.58}]}, "end_over_the_start_eV": {"r²SCAN": 0.64, "HSE06": 0.55, "DD-PBE0": 0.56, "HISS": 0.45, "HSE06, relaxed": 0.56}, "barrier_eV": {"r²SCAN": 0.97, "HSE06": 0.87, "DD-PBE0": 0.88, "HISS": 0.79, "HSE06, relaxed": 0.85}, "barrier's_range_across_methods": {"eV": 0.18, "percent_of_their_mean": 21}, "zero-point_change_eV": 0.02, "other_saddles_that_slow_it": [{"over_r²SCAN's_highest_eV": {"r²SCAN": -0.07, "HSE06": -0.03, "DD-PBE0": -0.03, "HISS": 0.03}, "imaginary_wavenumber_cm⁻¹": 838, "zero-point_change_eV": -0.09, "prefactor_THz": {"100 °C": 210.0, "250 °C": 91.0, "400 °C": 61.0}}], "rates": {"100 °C": {"prefactor_THz": 7.9, "log10_of_the_rate_per_second": {"r²SCAN": -0.2, "HSE06": 1.2, "DD-PBE0": 1.1, "HISS": 2.2, "HSE06, relaxed": 1.5}, "range_in_decades": 2.4, "H's_rate_over_D's": 1.2}, "250 °C": {"prefactor_THz": 11.0, "log10_of_the_rate_per_second": {"r²SCAN": 3.7, "HSE06": 4.7, "DD-PBE0": 4.6, "HISS": 5.3, "HSE06, relaxed": 4.9}, "range_in_decades": 1.6, "H's_rate_over_D's": 1.1}, "400 °C": {"prefactor_THz": 13.0, "log10_of_the_rate_per_second": {"r²SCAN": 5.8, "HSE06": 6.6, "DD-PBE0": 6.5, "HISS": 7.1, "HSE06, relaxed": 6.7}, "range_in_decades": 1.2, "H's_rate_over_D's": 1.2}}, "notes": ["Its rates, and H's over D's (in r²SCAN), count the other saddle given too, while the barrier and the prefactor beside them are those of r²SCAN's highest alone. A height over it is from single points at both saddles, as the search left them, with spin tested only at a narrow gap. Relaxed HSE06 takes HSE06's."]}, {"hop": "the proton moves to another O", "saddles_on_the_way": 2, "H_moves_Å": [3.78], "film's_change": {"furthest_move": "O by 0.75 Å", "move_over_0.5_Å": "1 O", "bonds_broken": "1 In–O"}, "saddle": {"its_unstable_mode_moves_most": "H", "hydrogen": [{"nearest_O_Å": 1.123, "next_O_Å": 1.33, "between_those_O_Å": 2.41, "nearest_O's_metals": "Sn at 2.14 Å (6 O), In at 2.21 Å (6 O), In at 2.22 Å (5 O)", "Bader_charge_e": 0.6}], "atoms_within_3.5_Å_of_the_moving_H_xyz": "H 0.00 0.00 0.00; O 0.78 0.12 -0.80; O -1.03 0.33 0.78; In -0.96 1.30 -1.50; In 0.07 -0.29 2.46; Sn 1.92 1.81 -0.13; In -0.40 -2.76 -0.42; O 1.22 1.83 1.82; O -2.15 -1.78 -0.67; O 0.18 2.84 -0.50; O -0.32 -2.37 1.74; Sn -3.04 -0.17 0.45; In 2.53 -1.00 -1.57; O -0.92 0.01 -3.09; O 3.33 0.33 -0.09; O 1.64 -2.83 -0.78; O -2.94 1.26 -1.03; O 2.03 -0.88 2.70", "imaginary_wavenumber_cm⁻¹": 496}, "end": {"hydrogen_is": "a hydroxyl", "hydrogen": [{"nearest_O_Å": 0.981, "next_O_Å": 1.83, "between_those_O_Å": 2.6, "nearest_O's_metals": "Sn at 2.13 Å (6 O), In at 2.18 Å (6 O), In at 2.23 Å (6 O)", "Bader_charge_e": 0.59}]}, "end_over_the_start_eV": {"r²SCAN": 0.9, "HSE06": 0.94, "DD-PBE0": 0.93, "HISS": 0.97, "HSE06, relaxed": 0.94}, "barrier_eV": {"r²SCAN": 1.06, "HSE06": 1.04, "DD-PBE0": 1.05, "HISS": 1.07, "HSE06, relaxed": 1.02}, "barrier's_range_across_methods": {"eV": 0.05, "percent_of_their_mean": 5}, "zero-point_change_eV": -0.09, "other_saddles_that_slow_it": [{"over_r²SCAN's_highest_eV": {"r²SCAN": -0.09, "HSE06": -0.17, "DD-PBE0": -0.17, "HISS": -0.28}, "imaginary_wavenumber_cm⁻¹": 466, "zero-point_change_eV": 0.02, "prefactor_THz": {"100 °C": 7.9, "250 °C": 11.0, "400 °C": 13.0}}], "rates": {"100 °C": {"prefactor_THz": 180.0, "log10_of_the_rate_per_second": {"r²SCAN": -0.4, "HSE06": 0.1, "DD-PBE0": 0.1, "HISS": -0.2, "HSE06, relaxed": 0.5}, "range_in_decades": 0.9, "H's_rate_over_D's": 1.8}, "250 °C": {"prefactor_THz": 89.0, "log10_of_the_rate_per_second": {"r²SCAN": 3.4, "HSE06": 3.8, "DD-PBE0": 3.8, "HISS": 3.6, "HSE06, relaxed": 4.1}, "range_in_decades": 0.7, "H's_rate_over_D's": 1.5}, "400 °C": {"prefactor_THz": 64.0, "log10_of_the_rate_per_second": {"r²SCAN": 5.6, "HSE06": 5.9, "DD-PBE0": 5.9, "HISS": 5.8, "HSE06, relaxed": 6.1}, "range_in_decades": 0.5, "H's_rate_over_D's": 1.4}}, "notes": ["Its rates, and H's over D's (in r²SCAN), count the other saddle given too, while the barrier and the prefactor beside them are those of r²SCAN's highest alone. A height over it is from single points at both saddles, as the search left them, with spin tested only at a narrow gap. Relaxed HSE06 takes HSE06's."]}], "notes": ["It also shifts to and from a neighbouring place, over less than 0.2 eV and with too low a barrier back to count as a hop."]}, {"charge": "−1", "start": {"hydrogen_is": "H on metal", "hydrogen": [{"nearest_O_Å": 2.359, "its_metals": "In at 1.71 Å (6 O)", "Bader_charge_e": -0.32}]}, "search": "43 relaxations at neighbouring places, 17 NEBs and 25 saddles", "ionising": "It can give electrons to the conduction band, as it becomes a hydroxyl. In r²SCAN the lowest such way found has its top 0.41 eV over the start. That is only an upper bound, and has no rate, since the band lies well over its true edge at this k-point. That way is lower than any hop that was found at this charge, so in r²SCAN it would probably ionise first.", "hops": [{"hop": "H moves among the metals", "saddles_on_the_way": 2, "H_moves_Å": [3.01], "film's_change": {"furthest_move": "O by 1.58 Å", "move_over_0.5_Å": "6 O and 2 In", "bonds_broken": "8 In–O", "bonds_made": "7 In–O and 1 Sn–O"}, "saddle": {"its_unstable_mode_moves_most": "O", "hydrogen": [{"nearest_O_Å": 2.34, "its_metals": "In at 1.75 Å (5 O), In at 1.85 Å (5 O)", "Bader_charge_e": -0.42}], "moving_O's_metals": "In at 2.06 Å (6 O), In at 2.07 Å (6 O), In at 2.19 Å (5 O)", "atoms_within_3.5_Å_of_the_moving_O_xyz": "O 0.00 0.00 0.00; In 1.94 0.21 0.65; In -1.86 0.66 -0.63; In -0.56 -2.11 0.25; H 0.47 -2.08 -1.29; O 1.53 -1.94 1.12; O -2.26 0.21 1.52; O -2.19 -1.46 -0.91; In -0.74 1.38 2.36; O -0.78 2.61 -0.85; In 0.55 1.78 -2.20; O 2.13 1.84 -0.83; O 1.19 2.07 1.76; O -1.08 0.37 -2.84; O 0.80 -0.02 3.17; In 0.76 -1.39 -2.88; O 3.16 -0.84 -0.77", "imaginary_wavenumber_cm⁻¹": 118}, "end": {"hydrogen_is": "H on metal", "hydrogen": [{"nearest_O_Å": 2.365, "its_metals": "In at 1.73 Å (5 O), In at 2.07 Å (5 O)", "Bader_charge_e": -0.42}]}, "end_over_the_start_eV": {"r²SCAN": 0.24, "HSE06": 0.16, "DD-PBE0": 0.17, "HISS": 0.12}, "barrier_eV": {"r²SCAN": 0.53, "HSE06": 0.49, "DD-PBE0": 0.5, "HISS": 0.46}, "barrier's_range_across_methods": {"eV": 0.06, "percent_of_their_mean": 12}, "repeats": [{"method": "Exact exchange with RPA correlation in our DFT code, on r²SCAN's orbitals, with a screening cutoff of 200 eV and at the same k-point and structures. The program warns of so coarse a mesh, but in one InGaZnO₄ cell a 2×2×2 one moved a level and two barriers by under 0.01 eV (about 1% of a barrier).", "barrier_eV": 0.57}], "zero-point_change_eV": 0.02, "rates": {"100 °C": {"prefactor_THz": 9.5, "log10_of_the_rate_per_second": {"r²SCAN": 5.9, "HSE06": 6.4, "DD-PBE0": 6.3, "HISS": 6.7}, "range_in_decades": 0.8, "H's_rate_over_D's": 0.9}, "250 °C": {"prefactor_THz": 11.0, "log10_of_the_rate_per_second": {"r²SCAN": 8.0, "HSE06": 8.4, "DD-PBE0": 8.3, "HISS": 8.6}, "range_in_decades": 0.6, "H's_rate_over_D's": 0.9}, "400 °C": {"prefactor_THz": 12.0, "log10_of_the_rate_per_second": {"r²SCAN": 9.2, "HSE06": 9.4, "DD-PBE0": 9.4, "HISS": 9.6}, "range_in_decades": 0.5, "H's_rate_over_D's": 1.0}}}, {"hop": "H moves among the metals", "saddles_on_the_way": 1, "H_moves_Å": [1.91], "film's_change": {"furthest_move": "O by 1.59 Å", "move_over_0.5_Å": "4 O", "bonds_broken": "1 In–O and 1 Sn–O", "bonds_made": "5 In–O"}, "saddle": {"its_unstable_mode_moves_most": "O", "hydrogen": [{"nearest_O_Å": 2.343, "its_metals": "Sn at 1.85 Å (5 O)", "Bader_charge_e": -0.44}], "moving_O's_metals": "In at 2.05 Å (6 O), In at 2.11 Å (6 O), In at 2.19 Å (6 O)", "atoms_within_3.5_Å_of_the_moving_O_xyz": "O 0.00 0.00 0.00; In 1.85 0.85 -0.26; In 0.75 -1.93 0.40; In -1.96 -0.51 0.83; H -0.21 1.40 -1.87; O -1.67 -1.67 -1.04; O 2.23 -0.62 1.35; Sn -1.33 0.01 -2.37; In -1.17 2.53 0.25; O -2.51 0.90 -0.85; O -1.83 1.34 1.77; O -0.76 -2.06 1.94; O 2.39 -1.20 -1.33; O 0.94 2.96 0.05; O 0.29 -1.03 -3.18", "imaginary_wavenumber_cm⁻¹": 84}, "end": {"hydrogen_is": "H on metal", "hydrogen": [{"nearest_O_Å": 2.379, "its_metals": "Sn at 1.79 Å (5 O), In at 2.12 Å (6 O)", "Bader_charge_e": -0.46}]}, "end_over_the_start_eV": {"r²SCAN": 0.4, "HSE06": 0.56, "DD-PBE0": 0.55, "HISS": 0.77}, "barrier_eV": {"r²SCAN": 0.73, "HSE06": 0.78, "DD-PBE0": 0.78, "HISS": 0.91}, "barrier's_range_across_methods": {"eV": 0.18, "percent_of_their_mean": 22}, "zero-point_change_eV": -0.02, "rates": {"100 °C": {"prefactor_THz": 14.0, "log10_of_the_rate_per_second": {"r²SCAN": 3.3, "HSE06": 2.6, "DD-PBE0": 2.6, "HISS": 0.8}, "range_in_decades": 2.4, "H's_rate_over_D's": 1.1}, "250 °C": {"prefactor_THz": 12.0, "log10_of_the_rate_per_second": {"r²SCAN": 6.1, "HSE06": 5.6, "DD-PBE0": 5.5, "HISS": 4.3}, "range_in_decades": 1.7, "H's_rate_over_D's": 1.1}, "400 °C": {"prefactor_THz": 12.0, "log10_of_the_rate_per_second": {"r²SCAN": 7.6, "HSE06": 7.2, "DD-PBE0": 7.2, "HISS": 6.2}, "range_in_decades": 1.3, "H's_rate_over_D's": 1.1}}}], "notes": ["It also shifts to and from a neighbouring place, over less than 0.2 eV and with too low a barrier back to count as a hop.", "At the start, relaxing in HSE06 led to another structure, with a move of 0.6 Å, so that has no value."]}], "note_on_the_runs": "A run of rough relaxations has up to four, with the time of all and the steps of the longest.", "run_times": ["rough r²SCAN relaxations of a search, in our DFT code, 21 runs (154 atoms): 87 to 1,248 s each on 4 vCPUs (AMD EPYC, Intel Xeon).", "rough r²SCAN bands, with their saddles and descents, in our DFT code, 68 runs (154 atoms): 180 to 5,643 s each on 4 vCPUs (AMD EPYC, Intel Xeon).", "r²SCAN saddle search and single point, in our DFT code, 6 runs (154 atoms): 242 to 1,202 s each on 8 vCPUs (AMD EPYC, Intel Xeon).", "single points in HSE06, DD-PBE0, HISS, with the search for lower states, in our DFT code, 10 runs (154 atoms): 36 to 54 s each on one H100.", "HSE06 saddle search and single point, in our DFT code, 5 runs (154 atoms): 31 to 66 s each on one H100.", "r²SCAN relaxation and single point, in our DFT code, 5 runs (154 atoms): 234 to 655 s each on 8 vCPUs (Intel Xeon).", "HSE06 relaxation and single point, in our DFT code, 5 runs (154 atoms): 20 to 26 s each on one H100.", "the whole cell's rough r²SCAN force constants, by finite differences, in our DFT code, 8 runs (154 atoms): 165 to 191 s each on one H100.", "single point with r²SCAN, then the RPA, in our DFT code, 4 runs (154 atoms): 76 to 86 s each on one H100.", "single points in r²SCAN, HSE06, DD-PBE0, HISS, with the search for lower states, in our DFT code, 3 runs (154 atoms): 39 to 48 s each on one H100."]}